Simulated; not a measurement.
{"formula": "V5Mo4Rh", "space_group": "P4/mmm", "property": "optical response and colour of a metal", "method": {"name": "r²SCAN", "program": "dft", "known_error": "In our tests on 21 metals, its reflectance near 633 nm missed the measured one by 4 percentage points in the median, but by 19 to 28 in copper, TiN and AuAl₂, and in an earlier test by 38 in VN."}, "notes": ["The spectrum is that of independent particles, without local fields or spin–orbit coupling. The free electrons' damping isn't calculated, but taken as 0.1 eV. The transitions between bands are smeared by 0.1 eV, and their lifetimes, which would smooth peaks and dips, are left out.", "A reflectance is a flat surface's at normal incidence, and the colour is that of its mirror reflection in daylight. They and ε are means over polarisations. The film is free-standing and has that mean ε, and the sunlight is AM1.5G. The sphere is far smaller than the wavelength, and a value for a range is a mean over photon energy.", "The lowest plasmon is taken as the first energy at which ε₁ rises through zero with an ε₂ under 2, or under 5 if that zero is sharp. The strongest peak of energy loss can lie far higher. Over 8 eV ε₁ often grazes zero, so the plasmon can be many eV wide, and another zero could have counted. Its energy hasn't been tested against measurement."], "structure": {"cell": {"a": 3.051, "c": 15.228}, "sites": [["V", "1a", 0, 0, 0], ["V", "2g", 0, 0, 0.2017], ["V", "2g", 0, 0, 0.3979], ["Mo", "2h", 0.5, 0.5, 0.1003], ["Mo", "2h", 0.5, 0.5, 0.3026], ["Rh", "1d", 0.5, 0.5, 0.5]], "relaxed_in": "r²SCAN", "starting_structure": "a calculated one from the Alexandria database"}, "values": {"unscreened_plasma_energy_of_free_electrons_eV": 4.44, "least_unscreened_plasma_energy_over_polarisations_eV": 3.44, "polarisation_of_plasmon_and_onset": "across c", "lowest_plasmon_eV": 11.16, "interband_onset_eV": null, "reflectance_percent": {"450 nm": 57, "550 nm": 59, "633 nm": 63, "650 nm": 64}, "permittivity_at_633_nm": {"ε1": -6.4, "ε2": 28}, "interband_ε2": {"0.5 eV": 150, "0.75 eV": 85, "1 eV": 69, "1.25 eV": 51, "1.5 eV": 39, "2 eV": 27, "3 eV": 24, "5 eV": 15}, "plasmonic_quality_−ε1/ε2_at_633_nm": 0.23, "colour_CIELAB": {"L*": 82, "a*": 2, "b*": 2, "C*": 3}, "sunlight_absorbed_by_an_opaque_piece_percent": 33, "daylight_through_a_10_nm_film_percent": 16, "width_of_hyperbolic_range_eV": 0.0, "absorption_of_a_small_sphere_in_water_um2_per_um3": {"400 to 700 nm": 10, "700 to 1350 nm": 3.0}, "mean_interband_ε2_from_800_to_2500_nm": 71}, "ground_state": {"method": "r²SCAN", "program": "dft", "energy_above_hull_meV_per_atom": 40, "magnetic_order": "none"}, "notes_on_the_results": {"notes": ["The free electrons' plasma energy is 4.44 eV (4.9 across c and 3.4 along c). The plasmon is given for light polarised across c, where the crystal conducts best. With the transitions between bands, the lowest plasmon lies at 11.16 eV, where that polarisation's ε₁ rises through zero and ε₂, with the free electrons' part, is 1.0.", "Up to 8 eV, the mean ε₂ of the transitions between bands has a local peak of 4.4 at 7.4 eV. For light polarised across c, the ε₂ of the transitions between bands is already over 1 at 0.3 eV, the lowest energy that is looked at, so no onset is given. A clear window, in which it stays under 1 just above the plasmon, is looked for only where the plasmon lies under 5 eV.", "The absorption of a small sphere of it in water has no strong, clear peak between 0.5 and 5 eV, but rises to 28 μm² per μm³ by 5 eV. The sphere's plasmon needs ε₁ near −3.5 and a small ε₂.", "From 2.47 eV to 3.65 eV, ε₁ is negative for one polarisation and positive for another. But to count as hyperbolic it has to be larger in size than ε₂ in both, and no such range is 0.05 eV wide. Within that stretch it comes nearest at 2.84 eV, where ε is −2.4 + 25i across c and 3.7 + 22i along c."]}, "run_times": {"this_property": ["r²SCAN single point with independent-particle optics (10 atoms, 392 k-points, 166 bands, k·p interpolation between the k-points): 2.1 min on 4 vCPUs (AMD EPYC)."]}}